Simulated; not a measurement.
{"formula": "Ba3U2NpO9", "space_group": "C2/m", "property": "relaxed structure and formation energy", "method": {"name": "r²SCAN+U (U = 1 eV on uranium)", "program": "dft", "known_error": "On oxides and halides of Ce and uranium in our tests, it missed measured formation enthalpies by 0.04 eV per atom on average."}, "notes": ["A learned potential took the relaxation's first steps, and DFT finished it. No distortion of lower symmetry was looked for, except any that an order of spins or orbitals brings, so the crystal may be unstable against one.", "The hull is built from a list of measured and predicted phases of these elements, in the same method. Most of those were relaxed by a learned potential and then loosely by DFT, which in a few left the potential's cell as it was.", "The energies of the metals with a U, and of O₂, F₂ and Cl₂, each have a shift that is fitted to measured formation enthalpies.", "A label such as Ba1 counts that element's sites, in the structure's order.", "Our list of phases has no other structure of this formula, so none was compared.", "A partly filled 5f shell has several states in r²SCAN, and a calculation can end in one that is up to 0.1 eV per atom above the lowest, with another gap and another ranking of the magnetic orders. An order of the 5f electrons can distort a crystal far more here than it really does: in our tests it strained a cubic one by 3.5%.", "The moments on uranium and neptunium are the spins alone, without the orbital moment, which opposes the spin and is usually as large or larger. The real moments on uranium and neptunium, and their order, may be quite different, or they may vanish.", "Uranium and neptunium have no stable isotopes, so this crystal is radioactive.", "Its gap is called direct or indirect in the zone of the magnetic cell, which is twice as large as the crystal's primitive cell and folds its bands. r²SCAN puts the filled 5f levels of neptunium too high and the empty ones too low, so the real gap may be much wider than r²SCAN's, as it was by 1.5 to 2 eV in our tests of three dioxides.", "r²SCAN+U can choose the wrong magnetic order, or give one to a crystal that really has none."], "caution": "Some of these results are doubtful; see the notes after them.", "structure": {"cell": {"a": 10.789, "b": 6.259, "c": 7.745, "beta": 90.51}, "sites": [["Ba", "2a", 0, 0, 0], ["Ba", "4i", 0.3357, 0, 0.3173], ["U", "4i", 0.3377, 0, 0.8258], ["Np", "2c", 0, 0, 0.5], ["O", "2b", 0, 0.5, 0], ["O", "4e", 0.25, 0.25, 0], ["O", "4i", 0.1956, 0, 0.6135], ["O", "8j", 0.0504, 0.2481, 0.3091]], "relaxed_in": "r²SCAN+U (U = 1 eV on uranium)", "before_relaxation": {"source": "a calculated one from the Alexandria database", "space_group": "P-3m1", "cell": {"a": 6.295, "c": 7.711}, "sites": [["Ba", "1a", 0, 0, 0], ["Ba", "2d", "1/3", "2/3", 0.3383], ["U", "2d", "1/3", "2/3", 0.8333], ["Np", "1b", 0, 0, 0.5], ["O", "3e", 0.5, 0, 0], ["O", "6i", 0.169, 0.831, 0.6688]]}}, "values": {"formation_energy_eV_per_atom": -3.435, "energy_above_hull_meV_per_atom": 33, "band_gap_eV": 1.04, "gap_is_direct": false, "least_direct_gap_eV": 1.1, "density_g_per_cm3": 8.06, "volume_Å3_per_atom": 17.44, "magnetic_order": "antiferromagnetic", "kind_of_order_is_decided_in_this_method": true, "net_moment_μB_per_formula_unit": 0.0, "dimensions_of_bonding": 3, "is_polar": false, "nearest_neighbours_Å": {"U–O": 2.2, "Np–O": 2.22, "Ba–O": 2.76}, "neighbours": {"Ba1": "10 O (4 at 2.90, 4 at 3.12 and 2 at 3.13 Å) [2 more O at 3.68 Å]", "Ba2": "12 O at 2.76 to 3.51 Å [distorted BaO₁₂ cuboctahedron]", "U": "6 O at 2.20 to 2.28 Å [UO₆ octahedron, angles 82 to 99°]", "Np": "6 O (4 at 2.22 and 2 at 2.28 Å) [NpO₆ octahedron]", "O1 and O2": "2 U at 2.20 to 2.28 Å (180° apart) and 4 Ba at 3.04 to 3.13 Å", "O3": "1 U at 2.24 Å, 1 Np at 2.28 Å and 3 Ba (1 at 2.76 and 2 at 3.19 Å)", "O4": "1 Np at 2.22 Å, 1 U at 2.25 Å and 4 Ba (2 at 2.80 to 2.90 and 2 at 3.45 to 3.51 Å)"}, "shortest_distances_of_other_pairs_Å": {"Ba–U": 3.7, "Ba–Np": 3.86}, "lowest_mixture_of_other_formulas": [{"formula": "Ba2UNpO6", "space_group": "C2/m", "share_of_atoms": 0.667, "formation_energy_eV_per_atom": -3.482, "structure_is_from": "Alexandria"}, {"formula": "BaUO3", "space_group": "Pnma", "share_of_atoms": 0.333, "formation_energy_eV_per_atom": -3.439, "structure_is_from": "the Materials Project"}], "energy_above_that_mixture_meV_per_atom": 33}, "notes_on_the_results": {"notes": ["The crystal's relaxation began in space group P-3m1 with 15 atoms in the primitive cell, and didn't keep that symmetry.", "Through its 10 O, Ba1 shares faces with 6 Ba and 4 U, edges with 2 U and 2 Np, and corners with 10 Ba. Through its 12 O, Ba2 shares faces with 6 Ba, 5 U and 3 Np, and corners with 11 Ba. Through its 6 O, U shares faces with 7 Ba, an edge with 1 Ba, and corners with 3 U (U–O–U 180°) and 3 Np. Through its 6 O, Np shares faces with 6 Ba, edges with 2 Ba, and corners with 6 U.", "The formation energy is relative to bcc Ba, uranium's fitted energy, α-Np and O₂'s fitted energy.", "Occupations of the f shells' natural orbitals, out of 1 for each spin, with U = 1 eV on uranium: U, majority 0.99, 0.98, 0.15, 0.13, 0.09, 0.05 × 2 and minority 0.11, 0.10 × 2, 0.05 × 2, 0.04, 0.00. These 5f orbitals are found without spin–orbit coupling, which would mix them, so the real states are combinations of them.", "The electrons with a U may settle in several states, and this is the lowest that a search found in this cell. The orbitals with a U have less symmetry than the starting structure, and the atoms were free to follow. An order of f orbitals can distort a crystal far more here than it really does.", "Its bands and formation energy have no values with spin–orbit coupling, since the further runs for that didn't find the crystal's gap again, even without the coupling. In r²SCAN+U their gaps are 0.81 eV with it and 0.97 eV without it, on their own k-mesh."]}, "run_times": {"relaxation_and_ground_state": ["The learned potential PET-OMat, first guess at the structure, which DFT may not use (15 atoms): 7 s on 4 vCPUs (Intel Xeon).", "r²SCAN+U single point, 16 runs (15 atoms): from 42 s (48 k-points, light settings) to 6.2 min (144 k-points, spin-polarised) on 4 vCPUs (Intel Xeon), summing to 32 min.", "r²SCAN+U single point, 30 runs (spin-polarised): from 23 s (30 atoms, 32 k-points, light settings) to 10 min (30 atoms, 72 k-points) on 16 vCPUs, summing to 74 min.", "r²SCAN+U search for the lowest filling of the orbitals, 2 runs (15 atoms, spin-polarised, light settings): 57 s (18 k-points) and 2.4 min (16 k-points) on 4 vCPUs (Intel Xeon).", "r²SCAN+U search for the lowest filling of the orbitals (30 atoms, 9 k-points, spin-polarised, light settings): 4.0 min on 16 vCPUs (Intel Xeon).", "r²SCAN+U relaxation, 4 runs (spin-polarised): from 85 s (15 atoms, 100 k-points, 8 steps) to 25 min (30 atoms, 80 k-points, 7 steps) on 16 vCPUs (Intel Xeon), summing to 36 min.", "r²SCAN+U relaxation (30 atoms, 72 k-points, spin-polarised, 16 steps): 41 min on 32 vCPUs (Intel Xeon).", "r²SCAN+U single point with band energies, 3 runs (30 atoms, spin-polarised): from 66 s (16 k-points, bands at 10 k-points) to 4.9 min (72 k-points, bands at 61 k-points) on 16 vCPUs (Intel Xeon), summing to 8.6 min.", "r²SCAN+U+SOC single point with band energies (30 atoms, 16 k-points, bands at 10 k-points): 4.9 min on 16 vCPUs (AMD EPYC).", "r²SCAN+U+SOC single point with band energies (30 atoms, 16 k-points, with a search for the band edges over many further k-points): 41 min on 32 vCPUs (Intel Xeon).", "Together these used 80 vCPU-hours."]}}